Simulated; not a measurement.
{"formula": "Ti3Co2Au", "space_group": "P4/mmm", "property": "Mössbauer parameters", "of": {"nucleus": "197Au"}, "method": {"name": "r²SCAN", "program": "dft", "known_error": "Those of linear gold(I) were 11 to 38% too small, and those of square-planar gold(III) up to 1.9 mm/s off, most of all where the measured one is near zero. These runs use the DFT code's usual PAW data, as the ground state did."}, "notes": ["The hyperfine field rests on the calculated magnetic order, leaves out its orbital and dipolar parts, which can be as large, and isn't given as a value. It has hardly been tested at this nucleus, and may be several times off.", "Spin–orbit coupling is left out, which can move the gradients at and beside Au. In our tests it moved some heavy elements' by next to nothing, and Bi's in Bi₂Se₃ by over half.", "The gradients are those of the magnetic state, whose order, uneven filling of the orbitals or slight distortion can give a site a gradient or an asymmetry that the structure's symmetry forbids.", "The line was fitted to shifts from −1.47 to +2.45 mm/s, so one outside that range may be further off.", "The remaining notes are on the crystal's structure and ground state.", "r²SCAN puts the magnetic metals Cr, Fe and Co too low in energy beside many of their compounds, so one that has been made can seem unstable, most of all where that element is among its competing phases.", "r²SCAN can give a metal moments that are too large, or that the real one lacks, and can choose the wrong order."], "caution": "The crystal's structure or ground state is in some doubt; see the notes after the results.", "structure": {"cell": {"a": 2.949, "c": 10.018}, "sites": [["Ti", "1a", 0, 0, 0], ["Ti", "2g", 0, 0, 0.3036], ["Co", "2h", 0.5, 0.5, 0.1479], ["Au", "1d", 0.5, 0.5, 0.5]], "relaxed_in": "r²SCAN", "starting_structure": "a calculated one from the Alexandria database"}, "values": {"sites": {"Au": {"isomer_shift_mm_per_s": null, "quadrupole_splitting_mm_per_s": -1.22, "Vzz_1e21_V_per_m2": -11.5, "asymmetry": 0, "Vzz_axis": "along c", "contact_hyperfine_field_T": null}}}, "ground_state": {"method": "r²SCAN", "program": "dft", "energy_above_hull_meV_per_atom": 57, "magnetic_order": "ferromagnetic", "kind_of_order_is_decided_in_this_method": false}, "notes_on_the_results": {"notes": ["The parameters are for atoms at rest. Velocities are for the γ ray of 77.3 keV. The splitting has the sign of eQVzz, for the ground level's tabulated quadrupole moment Q of +547 mb (Stone, IAEA, INDC(NDS)-0833, 2021).", "At Au the isomer shift comes out as +4.58 mm/s.", "At Au the calculation gives a contact hyperfine field of +11.5 T, counted as positive along the crystal's net spin moment.", "By Löwdin's projections in the DFT code, Au's d orbitals hold 9.60 electrons, and dxy + dx²−y² − (dxz + dyz)/2 − dz² is +0.02, with z along the axis of Vzz. These counts move charge from anions to cations, so they compare only between sites with like neighbours, and to about 0.03 electron. A positive imbalance makes Vzz more positive, but uneven p orbitals, which aren't counted, often outweigh it.", "The isomer shift is against a source in Pt, from the density at the nucleus by a straight line that is fitted to the measured shifts of 12 sites. It misses those by nearly a fifth of their range, so the shift isn't given as a value.", "The remaining notes are on the crystal's structure and ground state.", "The magnetic order is undecided, since the lowest states are too close to rank with confidence."]}, "run_times": {"this_property": ["r²SCAN single point with electric field gradients (6 atoms, 4,500 k-points, spin-polarised): 2.7 min on 4 vCPUs (Intel Xeon).", "r²SCAN single point with electric field gradients on a coarser k-mesh as a check (6 atoms, 2,250 k-points, spin-polarised): 4.7 min on 4 vCPUs (Intel Xeon).", "r²SCAN single point (6 atoms, 1,152 k-points, spin-polarised): 87 s on 4 vCPUs (AMD EPYC).", "Together these used 35 vCPU-minutes."]}}